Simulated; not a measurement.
{"formula": "CsMnF4", "space_group": "P4/n", "property": "magnetic ordering temperature, exchange couplings and magnons", "method": {"name": "r²SCAN+U (U = 1.7 eV on Mn) fit to collinear orders' energies, with a classical Monte Carlo", "program": "The DFT code and UppASD 6.0.2", "known_error": "On oxides and fluorides with a U it was mostly too low, and came within a quarter of the measured ordering temperature for 7 of 9 in our first test but only 1 of 11 in a second, where it gave 0.1 to 2 times the measured one, and it was far too high for a ferromagnetic iodide."}, "notes": ["These values belong to the calculated collinear order, which may well not be the real one, and another order would have others.", "The couplings are from the energies of collinear orders, with the relaxed crystal held. 15 runs were made, in cells of up to 48 atoms. The k-meshes have 12 to 24 points.", "The Curie–Weiss temperature is much rougher than an ordering temperature, and can have the wrong sign where couplings compete.", "A coupling's neighbours are the number of such pairs that an atom of its first site has, on average.", "With the same couplings, quantum spins S would have mean-field and Curie–Weiss temperatures (S + 1)/S times as large as these classical ones.", "With a U the couplings and magnons may still be too strong. Classical spins order too low, which can hide that in the temperature.", "The remaining notes are on the crystal's structure and ground state.", "In our tests on five chlorides and bromides, the gap in r²SCAN with a U was up to 1.5 eV too narrow. We have tested no fluoride, whose gap may be several eV too narrow.", "r²SCAN+U can choose the wrong magnetic order, or give one to a crystal that really has none."], "caution": "Some of these results are doubtful; see the notes after them.", "values": {"curie_temperature_K": 60, "mean_field_temperature_K": 147, "curie_weiss_temperature_K": 147, "model_keeps_the_order": true, "magnon_bandwidth_meV": 37, "mean_spins_with_what_they_induce_μB": {"Mn": 4.0}, "chief_couplings": [{"pair": "Mn–Mn", "distance_Å": 3.99, "neighbours": 4, "J_meV": 9.3}, {"pair": "Mn–Mn", "distance_Å": 5.64, "neighbours": 4, "J_meV": 0.5}, {"pair": "Mn–Mn", "distance_Å": 7.97, "neighbours": 2, "J_meV": -0.6}]}, "measured": ["The measured magnetic order is ferromagnetic, down to 1.5 K, by neutron diffraction, on a powder (quoted by Moron et al., Physical Review B, 1995).", "The measured Curie temperature is 18.9 K (quoted by Moron et al., Physical Review B, 1995).", "A real order can be non-collinear, or repeat over a longer distance than any of the few arrangements that are calculated.", "Measured on CsMnF4 (phase not stated): Curie-Weiss temperature 27 K (powder, magnetic susceptibility)."], "structure": {"origin_choice": 2, "cell": {"a": 7.973, "c": 6.333}, "sites": [["Cs", "2a", 0.25, 0.75, 0], ["Cs", "2c", 0.25, 0.25, 0.0574], ["Mn", "4e", 0, 0, 0.5], ["F", "8g", 0.0033, 0.7324, 0.5517], ["F", "8g", 0.0253, 0.4653, 0.784]], "relaxed_in": "r²SCAN+U (U = 1.7 eV on Mn)", "starting_structure": "a calculated one from the Materials Project"}, "ground_state": {"method": "r²SCAN+U", "program": "dft", "energy_above_hull_meV_per_atom": 0, "magnetic_order": "ferromagnetic", "kind_of_order_is_decided_in_this_method": false}, "notes_on_the_results": {"notes": ["They are fitted to E = −Σ J e·e over pairs of unit vectors, so a positive J favours parallel spins. There are 7 couplings, out to 8.0 Å, which take in those of longer bonds. Of the couplings, 3 are too small to tell from none, and taken as none. The fit has no separate term for one bond within that reach. The fit misses the energies by 0.06 meV per spin, where those energies span 37 meV per spin.", "All of one atom's couplings add up to: Mn +38.0 meV.", "In the model this order is stable against every small turn, so no spiral, canting or other order lies lower.", "In one direction its order has next to no stiffness, since its layers or chains are hardly coupled or since couplings cancel, and a lone layer or chain of such spins never quite orders. So the Monte Carlo's figure is only an estimate: the temperature at which the order spreads across the finite sample that was simulated, or across one of its layers. Whether and where the real crystal orders would depend on its anisotropy and on quantum fluctuations, which are left out.", "The magnons are from linear spin-wave theory without anisotropy, and some spins twist almost freely, at least in one direction, so no stiffness is given for the long waves.", "The remaining notes are on the crystal's structure and ground state.", "The magnetic order is undecided, since the lowest states are too close to rank with confidence.", "The gap depends on the order: in r²SCAN+U and on the same k-points, another state, with opposed spins and no net moment, has a gap that is 0.09 eV wider."]}, "run_times": {"this_property": ["r²SCAN+U single point, 13 runs (spin-polarised): from 16 s (48 atoms, 16 k-points) to 24 s (48 atoms, 18 k-points) on 16 vCPUs (AMD EPYC), summing to 4.2 min.", "r²SCAN+U single point, 2 runs (24 atoms, 24 k-points, spin-polarised): 21 to 35 s each on 4 vCPUs (AMD EPYC).", "UppASD, classical Heisenberg Monte Carlo temperature scan with the model's ground state and spin waves (4 spins and 20 couplings per cell, supercells of some thousands of spins): 51 s on 16 vCPUs (Intel Xeon).", "Together these used 85 vCPU-minutes."]}}